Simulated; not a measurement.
{"formula": "BaAg2SnTeSe3", "space_group": "P1", "property": "surface energy and band edges", "of": {"face": "(1 -1 1)", "terminations": ["Te, with Se at 0.14 Å beneath it as cut", "2 Se, with AgSn at 1.44 Å beneath it as cut"]}, "method": {"name": "r²SCAN+rVV10 on a slab", "program": "dft"}, "notes": ["The cut breaks 4.9 Ag–Se (2.88 to 3.06 Å), 4.9 Ba–Se (3.42 to 3.44 Å), 1.6 Ag–Te (3.10 Å) and 1.6 Ba–Te (3.53 Å) bonds per nm², for the two new faces together.", "The slab's two sides differ, so its energy and stress are their means, and any pair of numbers is in the order of the terminations.", "The slab is bare and stoichiometric. A learned potential (PET-OMat) chose its cut.", "The values leave out spin–orbit coupling.", "The remaining notes are on the crystal's structure and ground state.", "r²SCAN+rVV10 puts Cu's and Ag's filled d levels too high, so such a compound's gap is typically 0.6 to 1.1 eV too narrow, and can close."], "caution": "Some of these results are doubtful; see the notes after them.", "values": {"mean_surface_energy_J_per_m2": null, "ionisation_energy_eV": null, "electron_affinity_eV": null}, "structure": {"cell": {"a": 6.677, "b": 6.653, "c": 6.817, "alpha": 114.74, "beta": 111.59, "gamma": 101.14}, "sites": [["Ag", "1a", 0, 0, 0], ["Ag", "1a", 0.3322, 0.3687, -0.0003], ["Ba", "1a", 0.6723, 0.1804, 0.4763], ["Sn", "1a", 0.1966, 0.7089, 0.5165], ["Te", "1a", 0.8056, 0.3228, 0.0826], ["Se", "1a", 0.1681, 0.0848, 0.5194], ["Se", "1a", 0.2069, 0.7188, 0.8975], ["Se", "1a", 0.554, 0.6612, 0.4856]], "relaxed_in": "r²SCAN+rVV10", "starting_structure": "a calculated one from the Open Quantum Materials Database", "slab": {"atoms": 40, "thickness_A": 19.0, "surface_cell": {"a": 7.26, "b": 8.47, "gamma": 90.0}}}, "ground_state": {"method": "r²SCAN+rVV10", "program": "dft", "energy_above_hull_meV_per_atom": 27, "magnetic_order": "none"}, "notes_on_the_results": {"notes": ["As cut, the slab has an electric field inside, from a polar cut or from charge that passes between its sides, and it wasn't relaxed. Another termination of this face needn't have one. Such a field tilts a slab's levels, and makes its energy depend on its thickness. So its figures are unreliable, and none is given as a value."], "on_the_method": {"known_error": "None applies, since it gives no value."}}, "run_times": {"this_property": ["The learned potential PET-OMat, first guess at the structure, which DFT may not use (8 atoms): 8 s on 4 vCPUs (Intel Xeon).", "The learned potential PET-OMat, screening and relaxations of candidate slabs, 6 runs (at most 128 atoms): from 54 s (1 face) to 2.6 min (13 faces) on 16 vCPUs, summing to 8.0 min.", "r²SCAN+rVV10 single point, 27 runs: from 9 s (8 atoms, 128 k-points) to 5.5 min (64 atoms, 32 k-points, cell with vacuum) on 16 vCPUs, summing to 39 min.", "r²SCAN+rVV10 relaxation in a fixed cell, 4 runs (cell with vacuum): from 34 s (24 atoms, 9 k-points, 6 steps) to 14 min (64 atoms, 8 k-points, 12 steps) on 16 vCPUs, summing to 18 min.", "r²SCAN+rVV10 single point with band energies, 2 runs (cell with vacuum): 2.1 min (40 atoms, 16 k-points, bands at 20 k-points) and 5.1 min (64 atoms, 15 k-points, bands at 17 k-points) on 16 vCPUs (Intel Xeon).", "r²SCAN+rVV10 single point with band energies, 2 runs (8 atoms, bands at 1 k-point): 20 s (4×4×4 k-mesh) and 27 s (100 k-points) on 4 vCPUs (Intel Xeon).", "HSE06 single point with band energies (8 atoms, 4×4×4 k-mesh, bands at 2 k-points): 41 s on 16 vCPUs (AMD EPYC).", "HSE06 single point, 3 runs: from 27 s (8 atoms, 4×4×4 k-mesh) to 8.6 min (48 atoms, 6 k-points, cell with vacuum) on 16 vCPUs (AMD EPYC), summing to 10 min.", "Together these used 22 vCPU-hours.", "These runs were for 8 cuts of its faces together."]}}